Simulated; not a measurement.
{"what": "The least recoil energy that knocks AlO off a surface, as in sputtering and in the ion step of plasma atomic layer etching", "surface": "bare Al(111), then modified (added O: 6 in the cell, or 7.3 per nm²)", "kick": "It's given to the group AlO, led by its Al, with ligands that it shared with its neighbours, along the outward normal. All its atoms get the same velocity, whereas a real collision usually hits one. Of a recoil of the Al alone, only 63% would be the motion of the group as a whole, so its threshold could be quite different.", "series": "Other records change the material, its ending, the modifier, its coverage, the kicked atoms or the angle.", "method": "Born–Oppenheimer molecular dynamics in plane-wave PAW DFT, with r²SCAN in VASP, a cutoff of 400 eV and no dipole correction. It has a shifted 2×2 mesh, Gaussian smearing of 0.2 eV, whose free energy it follows, and the PAW files Al and O.", "search": "The kicked atoms are given one common velocity, and the rest start still, at 0 K. Velocity Verlet moves them on VASP's forces, with no thermostat and a time step that keeps each move under about 0.1 Å. As bonds stretch, the electrons are solved again from spin-polarised starts, and a lower state is taken. A trial near the threshold then goes back to about where that state became the lower. The energy that it still gains is added to the outward motion of the kicked atoms and their ligands. A trial ends once the leading atom has turned back, or has come clear, with whatever it carries, by 2.5 Å more than the covalent radii's sum and at least 4 Å, or by 0.8 Å less once it's over the whole slab and pulled by under 0.2 eV/Å. One that does neither in 1.6 ps or 700 steps, or that nears the slab's next image, counts as not leaving. One that is clear counts as leaving if it has energy to spare. That is its kinetic energy along the normal, less the binding that remains and the numerical drift of the total energy, of which a hot molecule, or one with atoms that weren't kicked, is charged only its rise's share. The binding comes from the slab and the fragment calculated apart, each neutral and as it stands. Kicks are tried until one that takes it off and one that doesn't lie within 6%. That assumes that a stronger kick never does less, which can fail where the atom runs into others or can take them with it. Where that seemed likely, a weaker kick was tried too.", "limits": "This is one site and one direction, and counts only the first flight. What leaves is taken to be neutral, and the electrons stay in their lowest state that was found. Their total spin is free to change, which a real flight may be too quick for, and would then cost more. There are no vibrations, which would spread the threshold, and no spin–orbit coupling, which would lower it for a heavy open-shell atom. It isn't the ion energy at which sputtering begins, since an ion passes on only part of its energy, and that has to be turned outwards.", "check_against_measurements": "Three thresholds in r²SCAN were checked against electron-beam damage. A threshold's largest part is the energy to free an atom, which was checked by 24 elements' cohesive energies, without zero-point or spin–orbit terms. In r²SCAN those are a mean of 0.36 eV (6%) off, and the differences between elements 0.51 eV (25%), of which 94% have the right sign. The three thresholds meet the marks that were set beforehand, but those differences miss theirs, of 20%, so a comparison between elemental solids is rough. Al's own cohesive energy is 3.61 eV, 6.5% over the measured one (Kittel, 2005). Its bonds to other elements weren't checked.", "slab": "Al₆₀O₆, over 83 Å². The slab was cut from the bulk crystal, with 5 atomic layers. The lowest 2 are held at the bulk's places. The modified layer is the lowest, in r²SCAN+rVV10 in our DFT code, of those that learned potentials proposed after 9,975 trial structures. A plasma leaves a layer that is less ordered, and often thicker. Its lattice is r²SCAN+rVV10's, from our DFT code. Its free atoms were relaxed in r²SCAN in VASP, to a largest force of 0.03 eV/Å.", "threshold_in_r²SCAN": {"eV": 11.4, "between_eV": [11.05, 11.66], "found": "as the middle of those two kicks, to within 2.7%", "the_Al_leaves_just_above_it_as": "Al₂O", "note": "After a kick of 11.05 eV, Al₂O turns back, with any bonds to the slab stretched far or broken. It then still has 0.6 eV of sideways motion, and wasn't followed further, so it might bounce off, and a kick under this threshold remove it in the end."}, "the_kicked_atoms": {"about": "In r²SCAN, before the kick. Bonds are judged by distance, up to 1.25 times the covalent radii's sum, but none is counted between a compound's cations, and only one for an H on a non-metal. Bader's charges scatter by about 0.1 e between like atoms.", "kicked_mass_Da": 43.0, "depth_of_the_Al_under_the_highest_atom_Å": 0.7, "bonds_to_the_rest_Å": {"Al–Al": [2.7, 2.76, 2.77, 2.84, 2.89, 2.93, 2.95, 3.02], "Al–O": [1.82], "O–Al": [1.81, 1.82]}, "bonds_within_the_group_Å": {"Al–O": [1.82]}, "Bader_charges_e": {"the_kicked_Al": 1.4, "the_whole_group": -0.33, "mean_of_the_atoms_that_hold_it": {"Al": 0.59, "O": -1.74}}}, "frozen_removal_energy": {"about": "The energy to take the kicked atoms far away with every atom frozen, theirs and the slab's, as single points on the r²SCAN structure. The slab and the free atoms are each neutral, and each the lowest that a few starting spins led to. The other methods start from r²SCAN's electronic states, and only rVV10 has long-range dispersion. Nothing relaxes, so it's more than a desorption energy.", "eV": {"r²SCAN": 8.11, "r²SCAN+rVV10": 8.34, "PBEsol": 7.9, "RPBE": 6.58}, "the_methods": "agree that it costs energy", "spread_eV": 1.76, "spread_%_of_r²SCAN's": 21.8, "moments_in_r²SCAN_μB": {"free AlO": 1, "the slab that is left": 0.0}}, "trials_in_r²SCAN": [{"kick_eV": 11.05, "outcome": "the Al turned back, while still moving fast sideways", "after_fs": 304, "steps_calculated": 141, "highest_rise_of_the_group's_centre_Å": 4.84, "drift_of_the_total_energy_%_of_the_kick": -0.5}, {"kick_eV": 11.66, "outcome": "Al₂O leaves", "after_fs": 201, "steps_calculated": 104, "highest_rise_of_the_group's_centre_Å": 5.21, "kinetic_energy_along_the_normal_eV": 0.43, "binding_that_remains_eV": 0.12, "spare_eV": 0.31, "drift_of_the_total_energy_%_of_the_kick": 0.0}], "the_slowest_flight_that_left": {"about": "In r²SCAN, after the kick of 11.66 eV. The rise, the kinetic energy and the pull are along the normal, for the centre of mass of the kicked atoms with any ligands that hung on them, less any that have broken away. Their moment is that within the PAW spheres, which hold only part of it.", "columns": ["fs", "rise_Å", "kinetic_energy_eV", "the_cell's_potential_energy_eV", "pull_back_eV_per_Å", "moment_μB"], "rows": [[7.49, 0.53, 10.67, 0.92, 2.96, 0.0], [15.02, 1.04, 9.12, 2.09, 3.25, 0.0], [22.64, 1.5, 7.51, 3.33, 3.57, 0.0], [32.08, 2.01, 5.71, 4.73, 3.32, 0.0], [43.81, 2.56, 4.05, 5.7, 2.78, 0.0], [56.53, 3.05, 2.71, 6.27, 2.73, 0.0], [72.67, 3.53, 1.32, 5.9, 3.01, 0.0], [96.2, 4.0, 1.0, 6.11, -1.2, 0.0], [123.93, 4.51, 0.39, 7.51, 1.56, 0.0], [159.97, 5.01, 0.47, 7.72, 2.41, 0.0]], "hardest_pull_eV_per_Å": 3.63, "at_a_rise_of_Å": 1.43, "as_Al₂O_comes_clear": {"angle_from_the_normal_deg": 42, "kinetic_energy_of_its_sideways_motion_eV": 0.34, "kinetic_energy_of_its_rotation_and_vibration_eV": 1.99, "kinetic_energy_of_the_slab_eV": 0.94, "largest_move_of_an_atom_of_the_slab_Å": 1.0}}, "tests_of_the_method": {"The frozen removal energy in r²SCAN on a shifted 4×4 mesh": {"eV": 8.15, "difference_eV": 0.04, "difference_%": 0.5}}, "structure": {"about": "In Å, with atoms counted from 0.", "cell": [[9.77, 0.0, 0.0], [-4.885, 8.461, 0.0], [0.0, 0.0, 24.1]], "symbols": ["Al", "Al", "Al", "Al", "Al", "Al", "Al", "Al", "Al", "Al", "Al", "Al", "Al", "Al", "Al", "Al", "Al", "Al", "Al", "Al", "Al", "Al", "Al", "Al", "Al", "Al", "Al", "Al", "Al", "Al", "Al", "Al", "Al", "Al", "Al", "Al", "Al", "Al", "Al", "Al", "Al", "Al", "Al", "Al", "Al", "Al", "Al", "Al", "Al", "Al", "Al", "Al", "Al", "Al", "Al", "Al", "Al", "Al", "Al", "Al", "O", "O", "O", "O", "O", "O"], "positions": [[-1.628, 2.82, 2.0], [-1.628, 5.64, 2.0], [-4.071, 7.051, 2.0], [0.814, 1.41, 2.0], [0.814, 4.23, 2.0], [3.256, 0.0, 2.0], [3.256, 2.82, 2.0], [3.256, 5.64, 2.0], [0.814, 7.051, 2.0], [5.699, 1.41, 2.0], [5.699, 4.23, 2.0], [8.141, 0.0, 2.0], [-0.814, 1.41, 4.303], [-0.814, 4.23, 4.303], [-3.256, 5.64, 4.303], [1.628, 0.0, 4.303], [1.628, 2.82, 4.303], [-0.814, 7.051, 4.303], [4.071, 1.41, 4.303], [4.071, 4.23, 4.303], [1.628, 5.64, 4.303], [6.513, 0.0, 4.303], [6.513, 2.82, 4.303], [4.071, 7.051, 4.303], [-0.016, -0.006, 6.673], [-0.019, 2.801, 6.689], [-2.454, 4.21, 6.679], [-2.448, 7.048, 6.669], [2.436, 1.396, 6.681], [-0.011, 5.636, 6.65], [4.868, -0.004, 6.686], [4.881, 2.8, 6.67], [2.433, 4.213, 6.652], [2.435, 7.045, 6.672], [7.317, 1.4, 6.689], [4.885, 5.622, 6.666], [-4.059, 7.051, 8.988], [0.787, 1.397, 9.054], [-1.658, 2.798, 9.09], [-1.614, 5.616, 9.012], [3.219, 0.002, 9.032], [0.779, 4.23, 9.035], [0.8, 7.03, 8.987], [5.659, 1.402, 9.059], [3.217, 2.828, 9.026], [3.243, 5.635, 8.98], [8.131, -0.025, 9.052], [5.695, 4.21, 9.04], [-3.199, 5.646, 11.277], [1.707, -0.127, 11.492], [-0.816, 1.368, 11.539], [-0.729, 4.372, 11.51], [-0.732, 7.073, 11.317], [1.642, 2.919, 11.425], [1.705, 5.697, 11.383], [6.49, -0.075, 11.326], [4.058, 1.346, 11.424], [4.042, 4.28, 11.324], [4.119, 6.944, 11.351], [6.489, 2.815, 11.55], [2.397, 1.428, 12.143], [-2.484, 1.338, 12.195], [0.019, -0.077, 12.173], [4.813, 2.835, 12.172], [-0.011, 2.837, 12.167], [7.35, 4.253, 12.179]], "held_atoms": [0, 1, 2, 3, 4, 5, 6, 7, 8, 9, 10, 11, 12, 13, 14, 15, 16, 17, 18, 19, 20, 21, 22, 23], "kicked_atoms": [49, 60], "direction_of_the_kick": [0, 0, 1], "moves_of_over_0.2_Å_by_the_end_of_the_trial_at_11.66_eV": {"Al 36": [-0.04, -0.01, 0.21], "Al 37": [-0.03, -0.12, 0.45], "Al 40": [0.07, -0.05, 0.21], "Al 41": [0.0, -0.04, 0.24], "Al 43": [0.0, 0.02, 0.27], "Al 44": [0.0, -0.11, 0.27], "Al 45": [-0.05, -0.04, 0.28], "Al 47": [-0.12, -0.07, 0.19], "Al 49": [2.6, 2.84, 5.97], "Al 50": [-0.06, -0.33, 0.73], "Al 51": [0.06, -0.06, 0.24], "Al 52": [-0.22, 0.07, 0.42], "Al 53": [-0.31, -0.37, 0.04], "Al 54": [-0.23, -0.01, 0.23], "Al 55": [-0.15, -0.01, 0.16], "Al 56": [-1.15, -1.33, 4.08], "Al 57": [-0.36, -0.19, 0.65], "Al 58": [0.01, -0.21, 0.33], "Al 59": [-0.22, 0.01, 0.68], "O 60": [1.17, 0.22, 3.93], "O 61": [-0.13, -0.08, 0.28], "O 62": [-0.45, -0.39, 0.68], "O 63": [0.07, 0.56, 0.83], "O 64": [-0.09, -0.14, 0.39]}}, "run_times": ["r²SCAN relaxation in VASP (66 atoms): 1,948 s on 32 vCPUs (Intel Xeon).", "single point in VASP (r²SCAN), 5 runs (63 to 66 atoms): 83 to 408 s each on 32 vCPUs (AMD EPYC, Intel Xeon).", "single points of a free atom or molecule in VASP, in several spin states (r²SCAN), 2 runs (2 to 3 atoms): 42 to 68 s each on 16 vCPUs (AMD EPYC, Intel Xeon).", "a leg of a r²SCAN trajectory in VASP, 4 runs (66 atoms): 281 to 4,572 s each on 32 vCPUs (AMD EPYC, Intel Xeon).", "single points in VASP (r²SCAN, r²SCAN+rVV10, PBEsol, RPBE), 2 runs (64 to 66 atoms): 164 to 171 s each on 32 vCPUs (AMD EPYC, Intel Xeon).", "single points of a free atom or molecule in VASP, in several spin states (r²SCAN, r²SCAN+rVV10, PBEsol, RPBE) (2 atoms): 70 s on 16 vCPUs (AMD EPYC).", "r²SCAN single point in VASP, with Bader's charges by critic2 (66 atoms): 134 s on 32 vCPUs (Intel Xeon)."]}